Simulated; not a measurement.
{"formula": "C14H10N2O9Re2", "space_group": "P-1", "property": "Bader charges", "method": {"name": "r²SCAN+rVV10, with Bader's analysis of the density", "program": "our DFT code", "known_error": "In our tests on over 100 crystals, our DFT code's and VASP's mean charges of an element differed by 0.01 e in the median, and by about 0.3 e at most, in perchlorates, where our DFT code's match a calculation with all the electrons."}, "notes": ["Sites are numbered by element in the order of the structure's list, and are given only where an element's atoms differ by 0.05 e or more.", "A Bader charge is not an oxidation state: in a salt it's usually smaller, and in an alloy it also counts how the atoms share the space.", "Our own script averages the atoms' charges, and gives any maximum of the density on a bond between two like atoms of a non-metal or metalloid to those atoms.", "The values leave out spin–orbit coupling.", "The remaining notes are on the crystal's structure and ground state.", "In a crystal of molecules, the gap in r²SCAN+rVV10 was typically 35 to 45% narrower than by G₀W₀ in our tests."], "structure": {"cell": {"a": 8.879, "b": 9.075, "c": 11.866, "alpha": 111.13, "beta": 91.22, "gamma": 96.99}, "sites": [["N", "2i", 0.0001, 0.4991, 0.2879], ["N", "2i", 0.1413, 0.7169, 0.8281], ["H", "2i", 0.0155, 0.1243, 0.1728], ["H", "2i", 0.0536, 0.61, 0.3052], ["H", "2i", 0.085, 0.8065, 0.6947], ["H", "2i", 0.1361, 0.3926, 0.3773], ["H", "2i", 0.1644, 0.0479, 0.9568], ["H", "2i", 0.1835, 0.37, 0.2278], ["H", "2i", 0.1443, 0.938, 0.0545], ["H", "2i", 0.3206, 0.0492, 0.0514], ["H", "2i", 0.3452, 0.8652, 0.8391], ["H", "2i", 0.3324, 0.7678, 0.9441], ["Re", "2i", 0.2686, 0.4038, 0.8345], ["Re", "2i", 0.3297, 0.2383, 0.5635], ["C", "2i", 0.0295, 0.773, 0.765], ["C", "2i", 0.0899, 0.3737, 0.2866], ["C", "2i", 0.0906, 0.2364, 0.7962], ["C", "2i", 0.1063, 0.197, 0.5318], ["C", "2i", 0.1255, 0.5575, 0.7889], ["C", "2i", 0.2207, 0.9748, 0.9957], ["C", "2i", 0.2293, 0.5081, 1], ["C", "2i", 0.2699, 0.8295, 0.8996], ["C", "2i", 0.3189, 0.0457, 0.6064], ["C", "2i", 0.3329, 0.4622, 0.5761], ["C", "2i", 0.3566, 0.1461, 0.3922], ["C", "2i", 0.3976, 0.263, 0.869], ["C", "2i", 0.4537, 0.5479, 0.8329], ["C", "2i", 0.4482, 0.7204, 0.3885], ["O", "2i", 0.0104, 0.8649, 0.2302], ["O", "2i", 0.0233, 0.8308, 0.4877], ["O", "2i", 0.2044, 0.5717, 0.0999], ["O", "2i", 0.3133, 0.9397, 0.6378], ["O", "2i", 0.3343, 0.5932, 0.5865], ["O", "2i", 0.3207, 0.6996, 0.3613], ["O", "2i", 0.3671, 0.094, 0.2894], ["O", "2i", 0.4373, 0.3726, 0.1718], ["O", "2i", 0.4745, 0.1813, 0.8901]], "relaxed_in": "r²SCAN+rVV10", "starting_structure": "a measured one from the Crystallography Open Database"}, "values": {"mean_charges_e": {"N": -1.26, "H": 0.08, "Re": 1.21, "C": 0.71, "O": -1.19}, "charges_of_unlike_sites_e": {"H1": 0.06, "H2": 0.45, "H3": 0.06, "H4": 0.03, "H5": 0.0, "H6": 0.07, "H7": 0.02, "H8": 0.05, "H9": 0.05, "H10": 0.06, "C1": 0.32, "C2": 0.35, "C3": 0.87, "C4": 0.91, "C5": 0.91, "C6": -0.01, "C7": 0.87, "C8": 0.37, "C9": 0.91, "C10": 0.89, "C11": 0.91, "C12": 0.88, "C13": 0.89, "C14": 0.93}, "mean_basin_volumes_Å3": {"N": 12.2, "H": 6.3, "Re": 15.2, "C": 9.7, "O": 19.3}}, "ground_state": {"method": "r²SCAN+rVV10", "program": "our DFT code", "energy_above_hull_meV_per_atom": 272, "magnetic_order": "none"}, "notes_on_the_results": {"notes": ["The basins leave out 3% of the cell, where the density is under 0.001 electrons per bohr³.", "The remaining notes are on the crystal's structure and ground state.", "Its volume ends 7% smaller than in the measured structure from which it began. The calculation leaves out thermal and zero-point expansion."]}, "run_times": {"this_property": ["Our DFT code, r²SCAN+rVV10 single point with Bader charges (74 atoms, 48 k-points): 2.3 min on 16 vCPUs (Intel Xeon)."]}}